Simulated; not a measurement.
{"formula": "La8Au2In", "space_group": "C2/m", "property": "Mössbauer parameters", "of": {"nucleus": "197Au"}, "method": {"name": "r²SCAN", "program": "dft", "known_error": "Those of linear gold(I) were 11 to 38% too small, and those of square-planar gold(III) up to 1.9 mm/s off, most of all where the measured one is near zero. These runs use the DFT code's usual PAW data, as the ground state did."}, "notes": ["The hyperfine field rests on the calculated magnetic order, leaves out its orbital and dipolar parts, which can be as large, and isn't given as a value. It has hardly been tested at this nucleus, and may be several times off.", "Spin–orbit coupling is left out, which can move the gradients at and beside Au and In. In our tests it moved some heavy elements' by next to nothing, and Bi's in Bi₂Se₃ by over half.", "The gradients are those of the magnetic state, whose order, uneven filling of the orbitals or slight distortion can give a site a gradient or an asymmetry that the structure's symmetry forbids.", "The line was fitted to shifts from −1.47 to +2.45 mm/s, so one outside that range may be further off."], "caution": "The crystal's structure or ground state is in some doubt; see the notes after the results.", "structure": {"cell": {"a": 9.228, "b": 14.529, "c": 5.669, "beta": 105.73}, "sites": [["La", "4g", 0, 0.2423, 0], ["La", "4i", 0.3912, 0, 0.1959], ["La", "8j", 0.1851, 0.1141, 0.5698], ["Au", "4h", 0, 0.3139, 0.5], ["In", "2a", 0, 0, 0]], "relaxed_in": "r²SCAN", "starting_structure": "a calculated one from the Alexandria database"}, "values": {"sites": {"Au": {"isomer_shift_mm_per_s": null, "quadrupole_splitting_mm_per_s": 2.86, "Vzz_1e21_V_per_m2": 26.6, "asymmetry": 0.3, "Vzz_axis": "at 21° to its shortest bond (to La)", "contact_hyperfine_field_T": null}}}, "ground_state": {"method": "r²SCAN", "program": "dft", "energy_above_hull_meV_per_atom": 97, "magnetic_order": "ferromagnetic", "kind_of_order_is_decided_in_this_method": false}, "notes_on_the_results": {"notes": ["The parameters are for atoms at rest. Velocities are for the γ ray of 77.3 keV. The splitting has the sign of eQVzz, for the ground level's tabulated quadrupole moment Q of +547 mb (Stone, IAEA, INDC(NDS)-0833, 2021).", "At Au the isomer shift comes out as +7.27 mm/s.", "At Au the calculation gives a contact hyperfine field of +3.8 T, counted as positive along the crystal's net spin moment.", "By Löwdin's projections in the DFT code, Au's d orbitals hold 9.52 electrons, and dxy + dx²−y² − (dxz + dyz)/2 − dz² is +0.02, with z along the axis of Vzz. These counts move charge from anions to cations, so they compare only between sites with like neighbours, and to about 0.03 electron. A positive imbalance makes Vzz more positive, but uneven p orbitals, which aren't counted, often outweigh it.", "The isomer shift is against a source in Pt, from the density at the nucleus by a straight line that is fitted to the measured shifts of 12 sites. It misses those by nearly a fifth of their range, so the shift isn't given as a value.", "The remaining notes are on the crystal's structure and ground state.", "Another structure of this formula, one from Alexandria in space group C2/m too but with its atoms arranged differently, lies 68 meV per atom below the crystal.", "The magnetic order is undecided, since the lowest states are too close to rank with confidence. DFT often gives a metal weak moments that the real one lacks, so this one's may not be real."]}, "run_times": {"this_property": ["r²SCAN single point with electric field gradients (11 atoms, 588 k-points, spin-polarised): 8.9 min on 16 vCPUs (Intel Xeon).", "r²SCAN single point with electric field gradients on a coarser k-mesh as a check (11 atoms, 270 k-points, spin-polarised): 5.0 min on 16 vCPUs (Intel Xeon).", "r²SCAN single point (11 atoms, 288 k-points, spin-polarised): 6.0 min on 16 vCPUs (AMD EPYC).", "Together these used 5.3 vCPU-hours."]}}